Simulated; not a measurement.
{"formula": "Na2CuScF7", "space_group": "Pnma", "property": "relaxed structure and formation energy", "method": {"name": "r²SCAN", "program": "dft", "known_error": "On oxides and halides in our tests, it missed measured formation enthalpies by 0.07 eV per atom and volumes by 1% on average. Its competing phases and elements may have used any of our builds. Put on one zero, their energies agreed within 0.13 meV per atom in nine of ten, but about one magnetic run in fifty ended in another state."}, "notes": ["The hull is built from a list of measured and predicted phases of these elements, in the same method. Most of those were relaxed by a learned potential and then loosely by DFT, which in a few left the potential's cell as it was.", "In our tests the cohesive energies of 22 transition metals missed by 0.4 eV per atom on average, and a compound carries its elements' errors in proportion.", "A label such as Na1 counts that element's sites, in the structure's order.", "The formation energy is relative to bcc Na, fcc Cu, hcp Sc (ferromagnetic in r²SCAN, unlike the real metal; the moments lower that metal by about 40 meV per Sc atom) and F₂ molecules.", "Our list of phases has no other structure of this formula, so none was compared.", "r²SCAN can choose the wrong magnetic order, or give one to a crystal that really has none."], "caution": "Some of these results are doubtful; see the notes after them.", "structure": {"cell": {"a": 10.191, "b": 7.183, "c": 7.534}, "sites": [["Na", "4a", 0, 0, 0], ["Na", "4c", 0.2396, 0.25, 0.28], ["Cu", "4b", 0, 0, 0.5], ["Sc", "4c", 0.2226, 0.25, 0.7541], ["F", "4c", 0.0794, 0.25, 0.5128], ["F", "4c", 0.1439, 0.25, 0.0049], ["F", "4c", 0.344, 0.25, 0.5456], ["F", "8d", 0.1247, 0.0003, 0.7379], ["F", "8d", 0.1395, 0.5578, 0.3475]], "relaxed_in": "r²SCAN", "before_relaxation": {"source": "a measured one from the Crystallography Open Database", "space_group": "Pnma", "cell": {"a": 10.534, "b": 7.26, "c": 7.658}, "sites": [["Na", "4a", 0, 0, 0], ["Na", "4c", 0.239, 0.25, 0.2833], ["Cu", "4b", 0, 0, 0.5], ["Sc", "4c", 0.2328, 0.25, 0.7781], ["F", "4c", 0.0307, 0.25, 0.4399], ["F", "4c", 0.1454, 0.25, 0.0165], ["F", "4c", 0.3267, 0.25, 0.5504], ["F", "8d", 0.1209, 0.0313, 0.733], ["F", "8d", 0.1437, 0.5539, 0.3551]]}}, "values": {"formation_energy_eV_per_atom": -3.148, "energy_above_hull_meV_per_atom": 13, "cohesive_energy_eV_per_atom": 4.62, "band_gap_eV": 1.36, "gap_is_direct": false, "least_direct_gap_eV": 1.38, "density_g_per_cm3": 3.46, "volume_Å3_per_atom": 12.53, "magnetic_order": "antiferromagnetic", "kind_of_order_is_decided_in_this_method": true, "net_moment_μB_per_formula_unit": 0.0, "dimensions_of_bonding": 3, "is_polar": false, "nearest_neighbours_Å": {"Cu–F": 1.87, "Sc–F": 2.0, "Na–F": 2.27}, "neighbours": {"Na1": "8 F (6 at 2.32 to 2.42 and 2 at 3.01 Å)", "Na2": "7 F at 2.27 to 2.49 Å", "Cu": "6 F (2 at 1.87, 2 at 1.97 and 2 at 2.20 Å) [CuF₆ octahedron, uneven bonds, angles 74 to 106°]", "Sc": "7 F at 2.00 to 2.33 Å", "F1": "2 Cu at 1.97 Å (131° apart), 1 Sc at 2.33 Å and 1 Na at 2.40 Å", "F2 and F3": "1 Sc at 2.00 to 2.05 Å and 3 Na at 2.27 to 2.42 Å", "F4": "1 Sc at 2.06 Å, 1 Cu at 2.20 Å and 2 Na at 2.29 and 2.35 Å", "F5": "1 Cu at 1.87 Å, 1 Sc at 2.09 Å (Cu–F–Sc 150°) and 2 Na at 2.49 and 3.01 Å"}, "shortest_distances_of_other_pairs_Å": {"Na–Sc": 3.44, "Na–Cu": 3.45, "Cu–Sc": 3.47, "Na–Na": 3.59, "Cu–Cu": 3.59}, "lowest_mixture_of_other_formulas": [{"formula": "NaScF4", "space_group": "P3_1", "share_of_atoms": 0.545, "formation_energy_eV_per_atom": -3.865}, {"formula": "NaCuF3", "space_group": "P-1", "share_of_atoms": 0.455, "formation_energy_eV_per_atom": -2.317, "structure_is_from": "the Materials Project"}], "energy_above_that_mixture_meV_per_atom": 13}, "measured": ["Measured at an unlisted temperature: a = 10.534 Å, b = 7.260 Å and c = 7.658 Å (Dahlke and Babel, Zeitschrift für anorganische und allgemeine Chemie 620, 1692, 1994; COD 1536224). The relaxed volume is 5.8% smaller. In the measured cell, the relaxed fractional coordinates put the farthest atom 0.76 Å from its measured place. One Sc atom's 6 nearest F in the measured crystal lie at a mean of 2.02 Å, and in the relaxed one the same atoms lie at a mean of 2.06 Å. Either the calculation or the measurement may be at fault, since published coordinates are often much less sure than the cell.", "Measured: volume 13.31 Å³/atom (diffraction)."], "notes_on_the_results": {"notes": ["DFT reaches this structure both by itself and after a learned potential has taken the relaxation's first steps. No distortion of lower symmetry was looked for, except any that an order of spins or orbitals brings, so the crystal may be unstable against one.", "The crystal's relaxation moved far from the starting structure.", "Its volume ends 6% smaller than in the measured structure from which it began, which is beyond the usual error.", "Through its 8 F, Na1 shares edges with 6 Na, 2 Cu and 4 Sc. Through its 7 F, Na2 shares edges with 4 Na, 2 Cu and 3 Sc, and corners with 2 Cu and 1 Sc. Through its 6 F, Cu shares edges with 4 Na and 2 Sc, and corners with 2 Na, 2 Cu (Cu–F–Cu 131°) and 2 Sc. Through its 7 F, Sc shares edges with 7 Na and 2 Cu, and corners with 1 Na and 2 Cu.", "The band gap is indirect, from Γ to the zone-boundary point k = (0, 0.5, 0). The least direct gap lies at Γ. Here k is in the reciprocal axes of the conventional cell.", "Without a U, the gap in r²SCAN of a compound with moments on an open d shell can be several times too narrow."]}, "run_times": {"relaxation_and_ground_state": ["The learned potential PET-MAD, first guess at the structure, which DFT may not use (44 atoms): 13 s on 4 vCPUs (AMD EPYC).", "r²SCAN single point, 19 runs (spin-polarised): from 15 s (44 atoms, 24 k-points, light settings) to 48 s (44 atoms, 72 k-points) on 16 vCPUs (AMD EPYC), summing to 9.2 min.", "r²SCAN single point (44 atoms, 24 k-points, light settings): 23 s on 4 vCPUs (AMD EPYC).", "r²SCAN relaxation, 2 runs (44 atoms, spin-polarised): 50 s (24 k-points, 9 steps) and 63 s (36 k-points, 10 steps) on 16 vCPUs (AMD EPYC).", "r²SCAN single point with band energies, 2 runs (44 atoms, 72 k-points, spin-polarised): 36 s (bands at 10 k-points) and 69 s (bands at 53 k-points) on 16 vCPUs (AMD EPYC).", "Together these used 3.5 vCPU-hours."]}}